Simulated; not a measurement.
{"formula": "Ca4Sb2N", "space_group": "I4/mmm", "property": "plasma frequency and Fermi velocity", "method": {"name": "r²SCAN+rVV10", "program": "The DFT code and BoltzTraP2 26.3.1", "known_error": "In our tests on 28 metals, its plasma frequencies missed the measured ones by 13% in the median and were mostly too high, most of all in the magnets Fe and FeSn, at 1.7 and 2.6 times the measured."}, "notes": ["BoltzTraP2 interpolated the bands from 108 irreducible k-points. The sums over the Fermi surface are at 300 K, without spin–orbit coupling. The plasma frequency is Drude's, unscreened. All electrons are taken to have one mean free path λ, which isn't calculated. Correlations that make electrons heavier are left out."], "structure": {"cell": {"a": 4.756, "c": 15.949}, "sites": [["Ca", "4c", 0, 0.5, 0], ["Ca", "4e", 0, 0, 0.1583], ["Sb", "4e", 0, 0, 0.3591], ["N", "2a", 0, 0, 0]], "relaxed_in": "r²SCAN+rVV10", "starting_structure": "a calculated one from the Alexandria database"}, "values": {"plasma_frequency_eV": 2.47, "rms_fermi_velocity_1e5_m_per_s": 3.87, "resistivity_times_mean_free_path_1e-16_ohm_m2": 32.7, "lowest_plasma_frequency_eV": 2.06, "highest_plasma_frequency_eV": 2.66, "resistivity_times_mean_free_path_along_best_axis_1e-16_ohm_m2": 28.6, "resistivity_times_mean_free_path_along_worst_axis_1e-16_ohm_m2": 46.2}, "ground_state": {"method": "r²SCAN+rVV10", "program": "dft", "energy_above_hull_meV_per_atom": 58, "magnetic_order": "none"}, "notes_on_the_results": {"notes": ["The plasma frequency is 2.66 eV in the ab plane and 2.06 along c, with a root mean square of 2.47. On their own k-mesh, these sums have 0.40 states per eV and atom at the Fermi level.", "The resistivity times λ is 28.6 × 10⁻¹⁶ Ω m² in the ab plane and 46.2 along c, with a harmonic mean of 32.7."]}, "run_times": {"this_property": ["r²SCAN+rVV10 single point with band energies (7 atoms, 243 k-points, bands at 48 k-points): 35 s on 4 vCPUs (AMD EPYC).", "r²SCAN+rVV10 single point with band energies, 2 runs (7 atoms, 243 k-points): 9 s (bands at 108 k-points) and 10 s (bands at 320 k-points) on 16 vCPUs (AMD EPYC).", "BoltzTraP2, band interpolation and Boltzmann transport, 2 runs (7 atoms, 5 bands): 3 s (108 irreducible k-points) and 4 s (48 irreducible k-points) on 4 vCPUs (AMD EPYC).", "Together these used 7.9 vCPU-minutes."]}}